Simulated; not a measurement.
{"material": "amorphous SiO₂/largely crystalline HfO₂ with an oxide layer of 75% Ga and 25% Nd", "family": "dipole layers between amorphous silica and largely crystalline hafnia", "design": {"dopant": "Ga", "codopant": "Nd", "share": 25}, "added_cations_1e14_per_cm2": {"Ga": 5.44, "Nd": 1.81}, "method": "Learned potentials made this structure. NEP89 quenched the two films, and PET-MAD relaxed them, and then, with every mass set to 25 u, melted the middle of the stack at 5000 K, held it at 3200 K for 4.5 ps, cooled it to 1400 K in 9 ps and then to 100 K, and relaxed it. r²SCAN in our DFT code at 500 eV (PAW, Γ point, dipole correction) then relaxed it for up to 12 steps, towards 0.12 eV/Å. Atoms tagged 0 stayed where the potentials put them, and those tagged 2 moved as one body. The undoped stacks' and crystalline oxides' values were calculated beforehand in our DFT code, with the same PAW files. A threshold shift is the vacuum step of a blank, which is the same stack with a layer of HfO₂, less this stack's. The learned potential is poor for open 4f shells, so it melted La in place of Nd, and only the DFT relaxation tells the two apart. There Nd is trivalent, with its 4f electrons held in the core, so their levels are left out of the gap.", "check_against_measurements": "This method missed its check: for six elements, differences between mean shifts were 0.32 V off, where 0.25 was allowed and predicting no change gives 0.44. That supports a large change's direction, and not its size. The other quantities are unchecked. No measured shift was compared for Ga. No measured shift was compared for Nd.", "limits": "There is no silicon channel, gate metal or fixed charge, and the layer was put at the interface by hand. The potentials have no explicit long-range electrostatics. PET-MAD's energies favour large dipoles more than r²SCAN's do, so it probably exaggerates differences between layers. The slab's free faces can set its gap. The melt's height is fixed by an assumed volume for each oxide, which the added thickness mostly repeats.", "note": "This is one small glass. Its step scatters from glass to glass by 0.6 to 1.2 V, depending on the layer, so only the mean of many is a prediction. A state's shares are as our DFT code divides it among the atoms, and another division would give other shares.", "caution": "Some of these results are doubtful; see the notes after them.", "zero_of_the_shifts": "The blank only adds HfO₂ to HfO₂, which should shift nothing, yet its vacuum step lies 0.26 ± 0.05 V from that of the stack with no layer, for an unknown cause. So the zero of these shifts is unsure by about that much, and those from the blank were mostly more negative than the measured ones. This layer's mean shift is negative from the blank and positive from the stack with no layer, so the calculation doesn't show which way it moves a threshold.", "threshold_shift_of_all_cells_V": {"mean": -0.177, "standard_error": 0.075, "cells": 128, "mean_from_the_stack_with_no_layer": 0.088}, "r2SCAN": {"vacuum_step_hafnia_less_silica_eV": -1.119, "slab_gap_eV": 3.899, "highest_filled_state_shares": {"Si": 0.0, "O": 0.94, "Hf": 0.02, "Ga": 0.03, "Nd": 0.0}, "lowest_empty_state_shares": {"Si": 0.09, "O": 0.59, "Hf": 0.03, "Ga": 0.26, "Nd": 0.02}, "threshold_shift_V": -0.813, "largest_force_left_eV_per_angstrom": 0.057, "dopants": {"Ga": {"effective_coordination_number": 3.54, "oxygen_bond_angstrom": 1.828, "share_of_its_oxygens_on_Si": 0.5, "share_of_its_oxygens_on_Hf": 0.33}, "Nd": {"effective_coordination_number": 5.44, "oxygen_bond_angstrom": 2.383, "share_of_its_oxygens_on_Si": 0.4, "share_of_its_oxygens_on_Hf": 0.4}}, "Si_O_Si_bridges": 42, "oxygens_on_one_Si": 12, "O_O_bonds": 0}, "structure_from_the_learned_potentials": {"cell_angstrom": [10.5, 10.5, 29.0], "elements": "Si O O O O Si Si O O O Si O Si O O Si Si O Si Si O O O O O O O Si O O Si O O O O O O O Si O Si Si O O Si O Si O O O O Si O O O O Si O O O Si O O Si O O Si O O Si Si Si O Hf Hf O O O O O O O O Hf O Hf O O O O O Hf O Hf O Hf O O O O O Hf Hf O O Hf Hf O O O O O Hf Hf O O O O Hf Hf O O O O Hf Hf O O O O Hf Hf O O Hf Hf O Hf Hf O O O Hf O Ga Ga O O O Ga O O Nd O O Nd O O Ga Ga O O Ga O", "tags": "00000101101101110010101010110010110000110110010101101101111000011010010022122212111111222121212112212111221211122211112212211211122222211221221111111111111111111111", "positions_angstrom": [[2.89, 8.423, 5.918], [7.888, 6.806, 6.267], [8.286, 2.009, 7.245], [9.665, 8.575, 5.77], [4.387, 8.602, 5.343], [8.828, 0.424, 13.324], [6.776, 9.222, 8.8], [4.277, 3.494, 9.824], [0.756, 3.9, 12.752], [8.072, 8.752, 7.936], [0.036, 5.977, 16.129], [9.968, 4.991, 10.721], [1.938, 3.24, 6.985], [7.259, 10.478, 9.767], [7.622, 7.735, 12.309], [8.804, 5.911, 10.031], [1.843, 8.073, 8.46], [3.144, 2.26, 6.506], [9.088, 8.306, 11.716], [1.388, 6.0, 6.46], [6.029, 1.926, 10.724], [4.971, 0.527, 5.753], [0.161, 8.063, 12.104], [1.742, 9.541, 5.561], [7.436, 5.446, 10.81], [8.966, 5.626, 8.455], [9.078, 7.508, 10.279], [9.978, 3.782, 11.784], [0.643, 9.047, 7.918], [0.4, 2.81, 6.681], [0.508, 1.364, 10.232], [2.182, 4.626, 6.222], [2.521, 9.089, 12.416], [9.901, 1.624, 13.794], [7.006, 9.18, 5.508], [5.868, 2.868, 6.198], [1.496, 6.551, 7.992], [10.315, 5.756, 6.163], [1.339, 8.942, 11.351], [6.264, 8.129, 9.926], [8.16, 8.385, 6.342], [6.783, 0.587, 11.255], [7.555, 1.188, 12.589], [10.125, 0.452, 6.291], [8.85, 5.644, 6.831], [2.006, 2.007, 10.513], [0.329, 9.528, 6.38], [1.951, 8.172, 10.048], [4.987, 1.571, 8.257], [9.968, 2.33, 11.048], [2.571, 5.94, 13.292], [9.874, 1.693, 7.262], [0.755, 10.381, 10.841], [5.942, 9.823, 11.888], [2.157, 7.042, 5.483], [5.006, 7.36, 12.24], [6.154, 8.23, 11.566], [2.439, 4.601, 11.019], [8.987, 9.905, 11.974], [5.635, 9.435, 7.673], [4.702, 1.822, 6.664], [6.578, 3.609, 8.559], [3.113, 8.473, 7.535], [2.282, 4.496, 12.628], [8.797, 9.91, 14.571], [1.97, 3.516, 8.57], [2.694, 3.4, 9.985], [10.328, 1.296, 8.747], [8.047, 4.34, 6.367], [5.537, 2.632, 9.362], [7.188, 3.207, 7.089], [5.518, 9.542, 6.06], [3.46, 2.12, 21.829], [10.459, 0.649, 23.222], [0.005, 4.73, 19.515], [6.955, 2.119, 21.834], [5.204, 4.606, 23.599], [5.21, 7.048, 23.65], [4.84, 5.931, 16.416], [5.211, 9.856, 23.595], [5.955, 8.627, 16.029], [10.24, 5.708, 17.726], [8.761, 8.666, 20.029], [3.273, 9.782, 19.332], [2.058, 2.363, 16.165], [8.622, 2.216, 18.067], [10.456, 4.647, 21.642], [10.454, 7.37, 21.837], [10.464, 9.898, 21.638], [8.894, 0.696, 19.473], [1.712, 9.853, 23.593], [5.394, 7.475, 17.556], [3.456, 4.648, 21.644], [3.396, 5.016, 19.635], [10.457, 2.122, 21.836], [6.988, 4.969, 19.545], [8.636, 3.501, 19.971], [3.457, 7.368, 21.84], [8.705, 4.607, 23.598], [6.972, 3.643, 18.033], [6.962, 7.366, 21.831], [1.854, 2.283, 18.146], [8.776, 7.279, 17.984], [3.44, 8.565, 17.644], [1.711, 1.795, 23.646], [3.46, 0.649, 23.22], [5.183, 2.504, 18.132], [8.703, 7.051, 23.657], [9.999, 8.931, 17.694], [3.538, 8.193, 14.796], [3.772, 1.136, 18.59], [3.463, 9.893, 21.639], [6.958, 5.9, 23.226], [8.706, 3.237, 22.124], [5.225, 3.513, 19.958], [3.353, 3.804, 18.022], [5.186, 3.227, 16.225], [7.128, 6.086, 17.527], [6.956, 0.651, 23.225], [8.707, 8.486, 22.122], [5.163, 9.14, 19.836], [1.705, 4.603, 23.598], [8.711, 9.86, 23.59], [5.125, 6.122, 19.316], [6.585, 4.643, 16.061], [1.707, 8.484, 22.122], [8.719, 6.037, 19.647], [1.426, 0.451, 18.803], [1.669, 8.756, 20.033], [5.205, 1.8, 23.652], [5.206, 3.239, 22.124], [5.21, 8.485, 22.123], [1.701, 7.045, 23.652], [6.958, 9.896, 21.641], [10.452, 5.899, 23.228], [7.118, 9.967, 19.511], [1.759, 3.383, 20.017], [1.708, 3.237, 22.122], [3.454, 5.898, 23.229], [1.557, 6.618, 16.087], [8.705, 1.799, 23.651], [6.958, 4.644, 21.643], [10.42, 9.828, 19.503], [7.117, 8.497, 18.193], [4.855, 9.519, 15.054], [3.385, 7.575, 13.07], [9.316, 7.007, 15.916], [8.77, 4.012, 12.889], [10.492, 3.13, 18.192], [2.237, 8.327, 16.14], [0.193, 4.603, 15.263], [1.696, 5.906, 19.531], [3.107, 4.548, 15.654], [6.544, 5.177, 14.135], [3.084, 3.411, 13.516], [2.166, 1.162, 14.196], [9.499, 1.046, 16.804], [4.207, 0.548, 14.603], [9.92, 9.954, 16.057], [9.476, 3.311, 14.626], [1.212, 9.746, 15.582], [6.638, 1.078, 18.348], [7.344, 5.267, 12.597], [8.22, 3.386, 15.914]]}, "structure_after_r2SCAN": {"cell_angstrom": [10.5, 10.5, 29.0], "elements": "Si O O O O Si Si O O O Si O Si O O Si Si O Si Si O O O O O O O Si O O Si O O O O O O O Si O Si Si O O Si O Si O O O O Si O O O O Si O O O Si O O Si O O Si O O Si Si Si O Hf Hf O O O O O O O O Hf O Hf O O O O O Hf O Hf O Hf O O O O O Hf Hf O O Hf Hf O O O O O Hf Hf O O O O Hf Hf O O O O Hf Hf O O O O Hf Hf O O Hf Hf O Hf Hf O O O Hf O Ga Ga O O O Ga O O Nd O O Nd O O Ga Ga O O Ga O", "tags": "00000101101101110010101010110010110000110110010101101101111000011010010022122212111111222121212112212111221211122211112212211211122222211221221111111111111111111111", "positions_angstrom": [[2.89, 8.423, 5.918], [7.888, 6.806, 6.267], [8.286, 2.009, 7.245], [9.665, 8.575, 5.77], [4.387, 8.602, 5.343], [8.791, 0.441, 13.201], [6.776, 9.222, 8.8], [4.274, 3.527, 9.803], [0.738, 3.913, 12.69], [8.072, 8.752, 7.936], [-0.112, 6.02, 15.914], [9.951, 5.028, 10.72], [1.938, 3.24, 6.985], [7.215, 10.508, 9.73], [7.604, 7.802, 12.264], [8.801, 5.941, 10.013], [1.843, 8.073, 8.46], [3.144, 2.26, 6.506], [9.056, 8.352, 11.67], [1.388, 6.0, 6.46], [5.988, 1.949, 10.716], [4.971, 0.527, 5.753], [0.12, 8.131, 12.108], [1.742, 9.541, 5.561], [7.411, 5.472, 10.734], [8.966, 5.626, 8.455], [9.083, 7.531, 10.248], [9.952, 3.795, 11.75], [0.643, 9.047, 7.918], [0.4, 2.81, 6.681], [0.508, 1.388, 10.221], [2.182, 4.626, 6.222], [2.515, 9.116, 12.37], [9.894, 1.6, 13.685], [7.006, 9.18, 5.508], [5.868, 2.868, 6.198], [1.496, 6.551, 7.992], [10.315, 5.756, 6.163], [1.315, 8.967, 11.335], [6.266, 8.133, 9.91], [8.16, 8.385, 6.342], [6.738, 0.601, 11.217], [7.517, 1.226, 12.528], [10.125, 0.452, 6.291], [8.85, 5.644, 6.831], [2.006, 2.035, 10.518], [0.329, 9.528, 6.38], [1.921, 8.169, 10.046], [4.987, 1.571, 8.257], [9.951, 2.357, 10.998], [2.52, 5.94, 13.235], [9.874, 1.693, 7.262], [0.764, 10.416, 10.836], [5.893, 9.845, 11.852], [2.157, 7.042, 5.483], [4.973, 7.374, 12.176], [6.139, 8.248, 11.545], [2.414, 4.661, 10.944], [8.949, 9.966, 11.826], [5.635, 9.435, 7.673], [4.702, 1.822, 6.664], [6.578, 3.609, 8.559], [3.113, 8.473, 7.535], [2.252, 4.508, 12.54], [8.706, 9.894, 14.404], [1.97, 3.516, 8.57], [2.696, 3.42, 9.972], [10.328, 1.296, 8.747], [8.047, 4.34, 6.367], [5.524, 2.648, 9.349], [7.188, 3.207, 7.089], [5.518, 9.542, 6.06], [3.21, 2.188, 21.567], [10.209, 0.718, 22.96], [-0.224, 4.806, 19.266], [6.706, 2.188, 21.571], [4.955, 4.675, 23.337], [4.961, 7.116, 23.388], [4.623, 5.903, 16.139], [4.962, 9.925, 23.333], [5.912, 8.523, 15.682], [10.068, 5.814, 17.506], [8.521, 8.725, 19.769], [3.049, 9.832, 19.101], [1.834, 2.385, 15.936], [8.382, 2.279, 17.821], [10.207, 4.716, 21.38], [10.204, 7.439, 21.574], [10.215, 9.967, 21.376], [8.662, 0.737, 19.182], [1.462, 9.922, 23.331], [5.185, 7.477, 17.226], [3.207, 4.716, 21.381], [3.171, 5.058, 19.377], [10.208, 2.19, 21.574], [6.75, 5.028, 19.288], [8.384, 3.554, 19.708], [3.208, 7.437, 21.577], [8.456, 4.675, 23.335], [6.701, 3.682, 17.796], [6.712, 7.435, 21.568], [1.591, 2.318, 17.912], [8.53, 7.314, 17.667], [3.295, 8.605, 17.418], [1.462, 1.864, 23.383], [3.21, 0.718, 22.958], [4.931, 2.529, 17.89], [8.454, 7.12, 23.394], [9.777, 8.972, 17.429], [3.446, 8.225, 14.69], [3.516, 1.185, 18.373], [3.214, 9.962, 21.376], [6.708, 5.969, 22.964], [8.456, 3.305, 21.862], [4.96, 3.561, 19.708], [3.099, 3.844, 17.765], [4.933, 3.219, 15.986], [6.913, 6.108, 17.222], [6.707, 0.72, 22.962], [8.457, 8.555, 21.859], [4.93, 9.218, 19.627], [1.455, 4.672, 23.336], [8.462, 9.928, 23.327], [4.901, 6.162, 19.02], [6.342, 4.619, 15.824], [1.457, 8.553, 21.859], [8.471, 6.096, 19.356], [1.176, 0.478, 18.52], [1.434, 8.811, 19.773], [4.956, 1.868, 23.39], [4.957, 3.307, 21.862], [4.961, 8.553, 21.86], [1.452, 7.114, 23.389], [6.708, 9.965, 21.379], [10.203, 5.968, 22.965], [6.875, 10.005, 19.249], [1.52, 3.431, 19.761], [1.459, 3.306, 21.86], [3.205, 5.967, 22.967], [1.405, 6.666, 15.866], [8.456, 1.868, 23.389], [6.709, 4.713, 21.38], [10.179, 9.865, 19.252], [6.859, 8.516, 17.961], [4.798, 9.535, 14.847], [3.352, 7.562, 12.991], [9.139, 6.992, 15.629], [8.733, 3.976, 12.834], [10.25, 3.211, 17.956], [2.081, 8.38, 15.938], [0.099, 4.593, 15.152], [1.479, 5.957, 19.308], [2.865, 4.55, 15.483], [6.34, 5.108, 13.906], [3.049, 3.404, 13.398], [2.127, 1.184, 14.063], [9.351, 1.164, 16.539], [4.163, 0.588, 14.503], [9.816, 10.05, 15.87], [9.426, 3.222, 14.611], [1.11, 9.835, 15.39], [6.394, 1.11, 18.077], [7.286, 5.131, 12.475], [8.051, 3.411, 15.759]]}, "notes_on_the_results": {"known_limit": "Where our DFT code holds a lanthanide's 4f shell in the core, it uses pslibrary's PAW files with an added f projector. That projector was set by agreement with VASP, so a repeat in VASP isn't wholly independent. "}, "run_times": ["melt and quench of 2 cells with the learned potential PET-MAD, 64 runs (164 atoms): 2,640 to 5,559 s each on 4 vCPUs (AMD EPYC, Intel Xeon).", "r²SCAN relaxation in our DFT code, 128 runs (164 atoms): 117 to 1,167 s each on 16 vCPUs (AMD EPYC, Intel Xeon).", "HSE06 single point in our DFT code, 4 runs (164 atoms): 481 to 775 s each on 16 vCPUs (AMD EPYC, Intel Xeon)."]}